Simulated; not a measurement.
{"formula": "BeGeAs2", "space_group": "I-42d", "property": "point defect", "of": {"defect": "Ge on Be's site"}, "method": {"name": "HSE06 supercell at one k-point, with the atoms held where r²SCAN left them after a search in PBEsol, and corrected for its size", "program": "VASP 6.6.1, with our DFT code for the band gap and the permittivities, and pydefect 0.10.1 for the correction", "known_error": "This sort of defect wasn't checked systematically, but donors' levels deeper than 0.1 eV were 0.3 eV from measured ones on average, and anion vacancies' 0.5 eV."}, "notes": ["Charges from +2 to 0 were calculated, in a supercell of 48 atoms whose images lie 10.1 Å apart. There, at one mean-value k-point, away from Γ, VASP relaxed seven defect structures with PBEsol, and then, with r²SCAN, the best at each charge that the defect held. A relaxation stops, often at its first step in the second functional, once it is predicted to gain under 4 meV more in the first or 8 meV in the second, and that gain is counted. One that runs out of steps may have up to 50 meV left. The size correction (after Kumagai and Oba) uses a static permittivity of 12.1 to 12.3 by axis.", "Only the nearest neighbours are listed, so longer bonds may be left out.", "A shallow level's depth isn't the hybrid's own, since the model takes its mass and permittivity from the study in r²SCAN."], "caution": "Some of these results are doubtful; see the notes after them.", "values": {"host_band_gap_eV": 1.3, "stable_charges": [2, 1, 0], "further_charges_may_be_stable": true, "transition_levels": [{"charges": "+2/+1", "above_valence_band_eV": 1.17, "below_conduction_band_eV": 0.13, "kind": "shallow donor"}, {"charges": "+1/0", "above_valence_band_eV": 1.26, "below_conduction_band_eV": 0.03, "kind": "shallow donor"}]}, "structure": {"cell": {"a": 5.4, "c": 10.849}, "sites": [["Be", "4a", 0, 0, 0], ["Ge", "4b", 0, 0, 0.5], ["As", "8d", 0.2217, 0.25, 0.125]], "relaxed_in": "r²SCAN", "starting_structure": "a calculated one from the Materials Project"}, "ground_state": {"method": "r²SCAN", "program": "our DFT code", "energy_above_hull_meV_per_atom": 0, "magnetic_order": "none"}, "notes_on_the_results": {"notes": ["VASP then ran HSE06 on two of the defect's structures and on the perfect cell, with the atoms held. Those are the states that were stable in r²SCAN or might become so, and the hybrid hasn't tested any other charge. The valence-band top is the perfect cell's highest level, moved by r²SCAN's step from its k-point to the true top, and the gap of 1.3 eV is HSE06's by our DFT code.", "As the Fermi level rises through the gap, the defect's charge goes from +2 to +1, then 0. (+2/+1) is shallow: no deeper state of its electron was found, and a hydrogen-like model with a calculated band mass of 0.36 free-electron masses binds it by roughly 0.13 eV. (+1/0) is shallow: no deeper state of its electron was found, and a hydrogen-like model with a calculated band mass of 0.36 free-electron masses binds it by roughly 0.033 eV. No negative state was found to be stable in the gap.", "Counting from the valence-band top, the study from r²SCAN's energies, in the same gap, has (+2/+1) shallow, about 0.13 eV from the conduction-band bottom by a hydrogen-like model; (+1/0) shallow, about 0.033 eV from the conduction-band bottom by a hydrogen-like model.", "At a charge of +2, it has 4 As at 2.41 Å, where Be had 4 As at 2.26 Å.", "In HSE06 some of the charge is in a band at a charge of +1, so that state is left out.", "No run was made at a negative charge, since the search stops where PBEsol shows no level of the defect's own for more electrons, so such a state isn't ruled out.", "These further numbers aren't settled. A state at a charge of +1 isn't counted, since some of the charge is in a band. If it is counted, then by HSE06's own states, at +2 and +1, (+2/+1) lies 0.41 eV below the conduction-band bottom. The energy of so spread an electron depends on the cell. At its one k-point, the perfect crystal's lowest empty level lies 0.31 eV above the conduction-band bottom, and the electron gains up to 0.14 eV by exchange with itself.", "The remaining notes are on the crystal's structure and ground state.", "At its size, the gap in r²SCAN is typically 20 to 40% too narrow, by our tests, and can be under half the real one."]}, "run_times": {"this_property": ["Our DFT code, r²SCAN single point (8 atoms, 75 k-points): 8 s on 4 vCPUs (AMD EPYC).", "Our DFT code, HSE06 single point with band energies (8 atoms, 5×5×5 k-mesh, bands at 4 k-points): 63 s on 16 vCPUs (AMD EPYC).", "Our DFT code, r²SCAN single point with band energies (8 atoms, 147 k-points, bands at 4 k-points): 8 s on 4 vCPUs (AMD EPYC).", "Our DFT code, r²SCAN DFPT Γ-point phonons, permittivity and Born charges with their ground state (8 atoms, 147 k-points, 8×8×8 k-mesh for the density and further k-points of its own for the field's response): 3.5 min on 4 vCPUs (Intel Xeon 6975P-C).", "pydefect, finite-size charge corrections, 6 runs: 2 to 5 s each on 4 vCPUs (Intel Xeon), summing to 16 s.", "Its runs, timed or not, include those on the perfect crystal, and the semilocal search for the defect's structures."]}}